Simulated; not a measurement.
{"formula": "CaMg(CO3)2", "space_group": "R-3", "property": "relaxed structure and ground state", "method": {"name": "vdW-DF2", "program": "VASP 6.6.1", "in_general": "The crystal is relaxed with density functional theory in VASP, a plane-wave PAW code, using vdW-DF2, a nonlocal van der Waals functional, with spin. DFT starts from a learned potential's guess (PET-MAD or PET-OMat) where that lies near the starting structure, and from the starting structure too where the guess goes far. A few collinear magnetic orders are tried wherever a moment survives, and the relaxation keeps the starting symmetry unless such an order lowers it. All this is at 0 K, for perfectly ordered crystals, without zero-point energy, spin–orbit coupling or a Hubbard U. VASP gives the energies, forces and stresses, and our own optimiser moves the atoms and the cell, with the stress corrected for the finite cutoff."}, "values": {"volume_Å3_per_atom": 11.18, "density_g_per_cm3": 2.74, "formation_energy_eV_per_atom": -2.359, "band_gap_eV": 5.01, "least_direct_gap_eV": 5.41, "magnetic_order": "none"}, "structure": {"cell": {"a": 4.886, "c": 16.22}, "sites": [["Ca", "3a", 0, 0, 0], ["Mg", "3b", 0, 0, 0.5], ["C", "6c", 0, 0, 0.2429], ["O", "18f", 0.0339, 0.2819, 0.2439]], "relaxed_in": "vdW-DF2", "starting_structure": "a measured one from the Crystallography Open Database", "before_relaxation": {"space_group": "R-3", "cell": {"a": 4.807, "c": 16.002}, "sites": [["Ca", "3a", 0, 0, 0], ["Mg", "3b", 0, 0, 0.5], ["C", "6c", 0, 0, 0.2429], ["O", "18f", 0.0354, 0.2834, 0.2439]]}}, "measured": ["Measured at 297 K: a = 4.807 Å and c = 16.002 Å (Reeder and Markgraf, American Mineralogist 71, 795, 1986; COD 9001004). The relaxed volume is 4.7% larger. In the measured cell, the relaxed fractional coordinates put every atom within 0.01 Å of its measured place."], "notes_on_the_results": {"notes": ["Relaxed CaMg(CO₃)₂: space group R-3, 10 atoms in the primitive cell, 11.18 Å³ per atom, 2.74 g/cm³", "Neighbours: Ca has 6 O at 2.42 Å [CaO₆ octahedron]. Mg has 6 O at 2.12 Å [MgO₆ octahedron]. C has 3 O at 1.30 Å. O has 1 C at 1.30 Å, 1 Mg at 2.12 Å and 1 Ca at 2.42 Å. The shortest Ca–Mg distance is 3.91 Å.", "Formation energy: −2.359 eV per atom, from fcc Ca (space group Fm-3m), hcp Mg (space group P6_3/mmc), graphite (space group P6_3/mmc) and O₂ molecules.", "Magnetism: no moments survive from a start with parallel spins.", "Band gap (vdW-DF2): 5.01 eV, indirect, from a point near k = (0.56, −0.12, 0.54) to the zone-boundary point k = (0, 0, 1.5). The least direct gap is 5.41 eV, at the zone-boundary point k = (0, 0.5, 1). Here k is in the reciprocal axes of the conventional cell."]}, "run_times": {"this_calculation": ["VASP, vdW-DF2 single point, 2 runs (10 atoms): 27 s (50 k-points, spin-polarised, light settings) and 36 s (196 k-points) on 16 vCPUs (AMD EPYC).", "The learned potential PET-OMat, finite-difference Hessian to precondition DFT's relaxation (10 atoms): 9 s on 4 vCPUs (Intel Xeon).", "VASP, vdW-DF2 relaxation (10 atoms, 50 k-points, 4 steps): 77 s on 16 vCPUs (AMD EPYC).", "VASP, vdW-DF2 single point with band energies (10 atoms, 98 k-points, bands at 247 k-points): 69 s on 16 vCPUs (AMD EPYC).", "Together these used 56 vCPU-minutes."]}}